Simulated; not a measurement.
{"formula": "ScMnRhSi2", "space_group": "I-4m2", "property": "orbital make-up of the electronic states", "method": {"name": "r²SCAN, with Löwdin's projections of the states", "program": "our DFT code", "known_error": "In our tests on 61 crystals, our DFT code and VASP agreed within 0.05 eV on a centre and 1 point on a share nine times in ten, but another choice of orbitals often changes a share by 10 to 60% of itself, and typically moves a centre by 0.1 eV, or by 0.3 for an early metal's d and 0.7 for a metal's p."}, "notes": ["Our DFT code projects the states on free atoms' orbitals, made orthogonal by Löwdin's method, and our own script averages over energy, so counts and shares are approximate.", "A shell's centre is the mean energy of the middle 80% of its filled states, over all its element's atoms, and its marks are the means around their 10% and 90% points. Its count includes its share of the bonds, so a formally empty shell has one too.", "Energies are from the Fermi level, and states are counted down to −12 eV, or −17 for Sc 3d and Si 3p. A shell may have gaps between its marks, so its centre is a mean and needn't be a level. Weight in a distant band can pull a mark far out, and the centre too.", "Densities of states are of both spins, and are converged to about 5%, except beside narrow peaks and in dips. Those at the Fermi level are averaged over about 0.1 eV, so beside a steep edge they take in its tail.", "The rest of the states lies in shells that aren't named, such as most elements' outer s, or in no orbital, as between the atoms. Most metals' empty p shells aren't projected on, so their neighbours' counts and shares take in part of that weight.", "The d shell of Sc is wide enough to take in part of the neighbours' states, so its weight in the filled states and at the Fermi level can be too high.", "The remaining notes are on the crystal's structure and ground state.", "r²SCAN can give a metal moments that are too large, or that the real one lacks, and can choose the wrong order."], "caution": "The crystal's structure or ground state is in some doubt; see the notes after the results.", "structure": {"cell": {"a": 3.862, "c": 10.32}, "sites": [["Sc", "2a", 0, 0, 0], ["Mn", "2c", 0, 0.5, 0.25], ["Rh", "2d", 0, 0.5, 0.75], ["Si", "4e", 0, 0, 0.3883]], "relaxed_in": "r²SCAN", "starting_structure": "a calculated one from the Open Quantum Materials Database"}, "values": {"filled_shells": {"Sc 3d": {"electrons_per_atom": 1.9, "centre_eV": -2.17, "lower_mark_eV": -6.5, "upper_mark_eV": -0.4}, "Mn 3d": {"electrons_per_atom": 5.7, "centre_eV": -2.94, "lower_mark_eV": -4.9, "upper_mark_eV": -1.0}, "Rh 4d": {"electrons_per_atom": 8.4, "centre_eV": -3.38, "lower_mark_eV": -5.5, "upper_mark_eV": -1.4}, "Si 3p": {"electrons_per_atom": 3.1, "centre_eV": -3.84, "lower_mark_eV": -6.8, "upper_mark_eV": -1.1}}, "states_at_the_fermi_level_per_eV_per_atom": 0.33, "mean_states_per_eV_per_atom_in_ranges_from_the_fermi_level": {"−1.5 to 0 eV": 0.52, "−0.3 to 0 eV": 0.29, "0 to 0.3 eV": 0.34, "0 to 1.5 eV": 0.61}, "shares_at_the_fermi_level_percent": {"Sc 3d": 29, "Mn 3d": 23, "Si 3p": 19, "Rh 4d": 19, "the rest": 9}, "states_at_the_fermi_level_per_eV_per_atom_of_its_element": {"Sc 3d": 0.49, "Mn 3d": 0.39, "Rh 4d": 0.32, "Si 3p": 0.16}}, "ground_state": {"method": "r²SCAN", "program": "our DFT code", "energy_above_hull_meV_per_atom": 5, "magnetic_order": "antiferromagnetic"}, "notes_on_the_results": {"notes": ["Within 1.5 eV of the Fermi level the density of states, per eV and atom and averaged over about 0.1 eV, is highest (0.85) at +1.40 eV. Within 1.5 eV of the Fermi level it is lowest (0.28) at −0.20 eV.", "The remaining notes are on the crystal's structure and ground state.", "In its magnetic order, a distortion strains the crystal by up to 0.2% and shifts atoms by up to 0.01 Å, which is averaged out in the structure that is given."]}, "run_times": {"this_property": ["Our DFT code, r²SCAN single point with density of states (10 atoms, 500 k-points, 2,916-point k-mesh for the density of states, spin-polarised): 74 s on 16 vCPUs (AMD EPYC)."]}}